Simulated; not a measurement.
{"formula": "CoPuF6", "space_group": "R-3", "property": "refractive index and optical absorption", "method": {"name": "r²SCAN+U by independent particles, moved to HSE06's gap, without excitons, local fields, phonons or spin–orbit coupling", "program": "dft", "known_error": "We have no test on magnets, and in our tests on 54 other crystals with direct gaps over 1.2 eV, it missed the refractive index measured below the gap by 3% on average."}, "notes": ["In a magnet one shift for all transitions is crude, and those within an ion's own shell, which colour many such crystals, are missing. With Pu, spin–orbit coupling could lower the edge by anything from almost nothing to about 1.2 eV, and no value from this spectrum is corrected for that. If p, d or f levels of Pu form a band edge, spin–orbit coupling mixes them, which can brighten a weak or forbidden transition, though not one that parity forbids. r²SCAN+U misplaces the f levels of Pu, so the transitions from or to them are unreliable.", "Spin–orbit coupling, which is left out, splits a partly filled f shell, and may change the gap and this spectrum markedly.", "The onsets share the error of HSE06's gap. We have no test on such magnets, and in our tests on four magnetic dioxides of actinides HSE06 missed the measured gap by 0.3 eV on average.", "Coordinates of k are in the reciprocal axes of the conventional cell.", "The remaining notes are on the crystal's structure and ground state.", "A partly filled 5f shell has several states in r²SCAN, and a calculation can end in one that is up to 0.1 eV per atom above the lowest, with another gap and another ranking of the magnetic orders.", "r²SCAN puts the filled 5f levels of plutonium too high and the empty ones too low, so the real gap may be much wider than r²SCAN's, as it was by 1.5 to 2 eV in our tests of three dioxides.", "r²SCAN+U can choose the wrong magnetic order, or give one to a crystal that really has none."], "caution": "The crystal's structure or ground state is in some doubt; see the notes after the results.", "structure": {"cell": {"a": 5.311, "c": 15.041}, "sites": [["Co", "3a", 0, 0, 0], ["Pu", "3b", 0, 0, 0.5], ["F", "18f", 0.0097, 0.3744, 0.7459]], "relaxed_in": "r²SCAN+U (U = 2.3 eV on Co)", "starting_structure": "a calculated one from the Alexandria database"}, "values": {"refractive_index_at_long_wavelengths": 1.61, "electronic_permittivity": 2.6, "refractive_index_at_589_nm": 1.67, "refractive_index_at_589_nm_by_polarisation": {"across c": 1.65, "along c": 1.73}, "birefringence_at_long_wavelengths": 0.055, "birefringence_at_589_nm": 0.081, "abbe_number": null, "onset_of_direct_absorption_at_1_per_μm_eV": 2.48, "onset_above_band_gap_eV": 0.0, "onset_of_direct_absorption_at_10_per_μm_eV": 3.08, "direct_absorption_at_589_nm_per_μm": 0, "efficiency_of_an_ideal_solar_cell_0.5_μm_thick_by_direct_absorption_percent": 8.5}, "ground_state": {"method": "r²SCAN+U", "program": "dft", "energy_above_hull_meV_per_atom": 59, "magnetic_order": "ferrimagnetic"}, "notes_on_the_results": {"notes": ["Every transition is moved up by 1.15 eV, which makes the least direct gap 2.48 eV, as in HSE06. That is also its band gap.", "The transition across r²SCAN+U's least direct gap, at the zone-boundary point k = (0, 0, 1.5), is forbidden or nearly so: its Kane energy 2|p|²/m is under 0.01 eV. No transition at that point up to 3.0 eV higher has a mean Kane energy of 1 eV.", "The polarisations' onsets lie close together: their spread, from where one reaches 1 per μm to where all do, is 0.01 eV.", "Up to 9 eV, the mean ε₂, smoothed by 0.1 eV, has 6 peaks, of which the lowest in energy and the most prominent are 0.40 at 2.6 eV, 1.8 at 3.2 eV, 1.2 at 6.0 eV and 2.5 at 8.4 eV.", "The mean index rises by 0.1314 from 656 to 486 nm, for an Abbe number of 5.1, which doesn't count, since the crystal absorbs at or near those wavelengths.", "Sunlight (AM1.5G) offers 6.5 mA/cm² above the band gap of 2.48 eV, of which a film 500 nm thick on a mirror, with no reflection at its front, absorbs 4.3. With only the radiative loss of a perfect absorber with that gap, a film's efficiency would be 8.5%.", "The remaining notes are on the crystal's structure and ground state.", "The ground state's moments on plutonium are the spins alone, without the orbital moments that spin–orbit coupling brings. The real moments on plutonium, and their order, may be quite different, or they may vanish."]}, "run_times": {"this_property": ["HSE06 single point with band energies, 2 runs (8 atoms, 4×4×4 k-mesh, bands at 1 k-point, spin-polarised): 70 to 78 s each on 16 vCPUs.", "PBEsol+U single point, 2 runs (8 atoms, 25 k-points, spin-polarised): 4 to 5 s each on 4 vCPUs (Intel Xeon).", "PBEsol+U search for the lowest filling of the orbitals (8 atoms, 25 k-points, spin-polarised, light settings): 28 s on 4 vCPUs (Intel Xeon).", "r²SCAN+U single point with independent-particle optics, 2 runs (8 atoms, 400 k-points, spin-polarised): 91 s (1 k-point for the optics, 29 empty bands) and 10 min (44 empty bands, k·p interpolation between the k-points) on 4 vCPUs (Intel Xeon).", "Together these used 89 vCPU-minutes."]}}